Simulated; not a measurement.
{"formula": "Ba3CoNb2O9", "space_group": "P-3m1", "property": "pair of antisites", "of": {"defect": "Co and Nb on each other's sites", "charge": 0}, "method": {"name": "r²SCAN+U (U = 2.3 eV on Co) supercell, relaxed in a fixed cell", "program": "dft", "known_error": "It wasn't checked against measurement; in our tests larger cells changed it by up to 0.52 eV, and may change it by more where the two atoms aren't neighbours or leave their sites."}, "notes": ["Two nearby atoms of unlike elements, from among Ba, Co and Nb, were exchanged in an antiferromagnetic supercell of 120 atoms that repeats every 12.3 Å, and all atoms were relaxed in the fixed cell.", "Only the neutral defect was calculated, though in a crystal with a gap a charged one may cost less.", "An element's sites are numbered in the order in which the structure lists them.", "The remaining notes are on the crystal's structure and ground state.", "In our tests on oxides, the gap in r²SCAN with a U missed measured ones by 0.5 eV on average, and was about as often too wide as too narrow.", "r²SCAN+U can choose the wrong magnetic order, or give one to a crystal that really has none."], "caution": "Some of these results are doubtful; see the notes after them.", "structure": {"cell": {"a": 5.783, "c": 7.114}, "sites": [["Ba", "1a", 0, 0, 0], ["Ba", "2d", "1/3", "2/3", 0.3357], ["Co", "1b", 0, 0, 0.5], ["Nb", "2d", "1/3", "2/3", 0.8227], ["O", "3e", 0.5, 0, 0], ["O", "6i", 0.1722, 0.8278, 0.6753]], "relaxed_in": "r²SCAN+U (U = 2.3 eV on Co)", "starting_structure": "a calculated one from the Materials Project"}, "values": {"energy_to_exchange_two_nearby_atoms_eV": 1.1}, "ground_state": {"method": "r²SCAN+U", "program": "dft", "energy_above_hull_meV_per_atom": 0, "magnetic_order": "antiferromagnetic"}, "notes_on_the_results": {"notes": ["The cheapest pair is Co–Nb (4.05 Å), whose exchange takes 1.10 eV.", "The mean distance to the atoms that were nearest to each site goes from 2.13 to 2.00 Å with Nb on Co's site (6 O) and from 2.01 to 2.14 Å with Co on Nb's site (6 O, which end at 2.04 to 2.20 Å).", "The exchanged atoms' moments: Co +2.6 μB, against +2.6 on its own site. Each is counted in a sphere whose size follows the atom's shortest bond, so part of a change can come from that. The crystal's gap in r²SCAN+U is 2.54 eV, and the swap leaves 5.0 electrons in it, about 0.5 eV above the valence band. Further filled levels lie up to about 0.1 eV above the valence band.", "With a U, electrons can settle in several states. Those beside the swap weren't fully searched, and no start moved an electron between atoms, so a lower state may have been missed.", "A learned potential (PET-OMat) gave DFT its first guess, and found no other low minimum by pushing the atoms around this pair, leaving aside any in which it goes back. Further pairs were relaxed only with that potential, which puts Ba1–Co (3.56 Å), Ba2–Co (3.54 Å), Ba2–Nb (3.46 Å) and 3 more higher, though it can misrank them."]}, "run_times": {"this_property": ["The learned potential PET-OMat, relaxations of a supercell with an antisite pair (120 atoms, 7 defect positions): 2.1 min on 16 vCPUs (AMD EPYC).", "r²SCAN+U relaxation in a fixed cell, 2 runs (120 atoms, 4 k-points, spin-polarised): 73 s (6 steps) and 12 min (7 steps) on 16 vCPUs.", "r²SCAN+U single point, 5 runs (spin-polarised): from 29 s (30 atoms, 48 k-points) to 6.1 min (120 atoms, 4 k-points) on 16 vCPUs, summing to 15 min.", "r²SCAN+U single point (30 atoms, 16 k-points, spin-polarised): 31 s on 4 vCPUs (Intel Xeon).", "Together these used 8.1 vCPU-hours.", "Its runs, timed or not, include those on the perfect crystal."]}}